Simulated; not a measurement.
{"formula": "C38H16Cl8O4S4", "space_group": "P-1", "property": "Bader charges", "method": {"name": "r²SCAN+rVV10, with Bader's analysis of the density", "program": "our DFT code", "known_error": "In our tests on over 100 crystals, our DFT code's and VASP's mean charges of an element differed by 0.01 e in the median, and by about 0.3 e at most, in perchlorates, where our DFT code's match a calculation with all the electrons."}, "notes": ["Sites are numbered by element in the order of the structure's list, and are given only where an element's atoms differ by 0.05 e or more.", "A Bader charge is not an oxidation state: in a salt it's usually smaller, and in an alloy it also counts how the atoms share the space.", "Our own script averages the atoms' charges, and gives any maximum of the density on a bond between two like atoms of a non-metal or metalloid to those atoms.", "The remaining notes are on the crystal's structure and ground state.", "r²SCAN+rVV10 can choose the wrong magnetic order, or give one to a crystal that really has none."], "caution": "The crystal's structure or ground state is in some doubt; see the notes after the results.", "structure": {"cell": {"a": 7.536, "b": 7.517, "c": 15.616, "alpha": 93.56, "beta": 96.2, "gamma": 93.32}, "sites": [["C", "2i", 0.0059, 0.1433, 0.2353], ["C", "2i", 0.0273, 0.5655, 0.4739], ["C", "2i", 0.0587, 0.0297, 0.0899], ["C", "2i", 0.0576, 0.5184, 0.0924], ["C", "2i", 0.0954, 0.7434, 0.3469], ["C", "2i", 0.1118, 0.9154, 0.9427], ["C", "2i", 0.118, 0.4267, 0.9437], ["C", "2i", 0.1179, 0.0619, 0.1797], ["C", "2i", 0.1571, 0.8503, 0.4173], ["C", "2i", 0.1613, 0.8106, 0.7967], ["C", "2i", 0.1714, 0.9436, 0.0348], ["C", "2i", 0.1716, 0.444, 0.0297], ["C", "2i", 0.2184, 0.8388, 0.8848], ["C", "2i", 0.2876, 0.0102, 0.2126], ["C", "2i", 0.3353, 0.8897, 0.0711], ["C", "2i", 0.3925, 0.9232, 0.159], ["C", "2i", 0.407, 0.3468, 0.4492], ["C", "2i", 0.4342, 0.3549, 0.5429], ["C", "2i", 0.4826, 0.4996, 0.4091], ["H", "2i", 0.056, 0.1682, 0.3029], ["H", "2i", 0.1045, 0.7728, 0.2806], ["H", "2i", 0.2228, 0.9832, 0.4182], ["H", "2i", 0.2494, 0.7501, 0.7543], ["H", "2i", 0.3508, 0.8024, 0.9079], ["H", "2i", 0.3331, 0.0419, 0.2804], ["H", "2i", 0.423, 0.8216, 0.0314], ["H", "2i", 0.4785, 0.118, 0.8149], ["O", "2i", 0.1059, 0.533, 0.1699], ["O", "2i", 0.321, 0.2202, 0.4053], ["S", "2i", 0.0029, 0.4619, 0.6372], ["S", "2i", 0.1301, 0.7678, 0.5157], ["Cl", "2i", 0.2446, 0.338, 0.8698], ["Cl", "2i", 0.3558, 0.1706, 0.5908], ["Cl", "2i", 0.3729, 0.3812, 0.0737], ["Cl", "2i", 0.4521, 0.4883, 0.2986]], "relaxed_in": "r²SCAN+rVV10", "starting_structure": "a measured one from the Crystallography Open Database"}, "values": {"mean_charges_e": {"C": 0.08, "H": 0.1, "O": -1.16, "S": 0.38, "Cl": -0.18}, "charges_of_unlike_sites_e": {"C1": -0.03, "C2": -0.35, "C3": -0.02, "C4": 1.08, "C5": -0.19, "C6": -0.02, "C7": 0.11, "C8": -0.01, "C9": -0.22, "C10": -0.02, "C11": -0.02, "C12": 0.11, "C13": -0.04, "C14": -0.04, "C15": -0.04, "C16": -0.02, "C17": 1.0, "C18": 0.08, "C19": 0.09, "H1": 0.09, "H2": 0.17, "H3": 0.24, "H4": 0.06, "H5": 0.05, "H6": 0.1, "H7": 0.06, "H8": 0.06, "O1": -1.14, "O2": -1.19, "S1": 0.41, "S2": 0.35}, "mean_basin_volumes_Å3": {"C": 9.9, "H": 5.8, "O": 16.6, "S": 24.0, "Cl": 28.7}}, "ground_state": {"method": "r²SCAN+rVV10", "program": "our DFT code", "energy_above_hull_meV_per_atom": 298, "magnetic_order": "ferrimagnetic"}, "notes_on_the_results": {"notes": ["The remaining notes are on the crystal's structure and ground state.", "In r²SCAN+rVV10, a gap as narrow as this crystal's is often half the real one, or less."]}, "run_times": {"this_property": ["Our DFT code, r²SCAN+rVV10 single point with Bader charges (70 atoms, 128 k-points, spin-polarised): 10 min on 16 vCPUs (Intel Xeon)."]}}